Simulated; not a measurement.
{"formula": "Y2IrGe2", "space_group": "P4/mbm", "property": "optical response and colour of a metal", "method": {"name": "r²SCAN", "program": "dft", "known_error": "In our tests on 21 metals, its reflectance near 633 nm missed the measured one by 4 percentage points in the median, but by 19 to 28 in copper, TiN and AuAl₂, and in an earlier test by 38 in VN."}, "notes": ["The spectrum is that of independent particles, without local fields or spin–orbit coupling. The free electrons' damping isn't calculated, but taken as 0.1 eV. The transitions between bands are smeared by 0.1 eV, and their lifetimes, which would smooth peaks and dips, are left out.", "A reflectance is a flat surface's at normal incidence, and the colour is that of its mirror reflection in daylight. They and ε are means over polarisations. The film is free-standing and has that mean ε, and the sunlight is AM1.5G. The sphere is far smaller than the wavelength, and a value for a range is a mean over photon energy.", "The lowest plasmon is taken as the first energy at which ε₁ rises through zero with an ε₂ under 2, or under 5 if that zero is sharp. The strongest peak of energy loss can lie far higher. Over 8 eV ε₁ often grazes zero, so the plasmon can be many eV wide, and another zero could have counted. Its energy hasn't been tested against measurement."], "caution": "The crystal's structure or ground state is in some doubt; see the notes after the results.", "values": {"unscreened_plasma_energy_of_free_electrons_eV": 3.19, "least_unscreened_plasma_energy_over_polarisations_eV": 3.11, "polarisation_of_plasmon_and_onset": "none, as they are those of the mean ε", "lowest_plasmon_eV": 16.52, "interband_onset_eV": null, "reflectance_percent": {"450 nm": 45, "550 nm": 44, "633 nm": 43, "650 nm": 43}, "permittivity_at_633_nm": {"ε1": 11, "ε2": 13}, "interband_ε2": {"0.5 eV": 29, "0.75 eV": 20, "1 eV": 19, "1.25 eV": 12, "1.5 eV": 11, "2 eV": 13, "3 eV": 16, "5 eV": 9.9}, "colour_CIELAB": {"L*": 72, "a*": -1, "b*": -2, "C*": 2}, "sunlight_absorbed_by_an_opaque_piece_percent": 55, "daylight_through_a_10_nm_film_percent": 30, "width_of_hyperbolic_range_eV": 0.0, "absorption_of_a_small_sphere_in_water_um2_per_um3": {"400 to 700 nm": 12, "700 to 1350 nm": 6.1}, "mean_interband_ε2_from_800_to_2500_nm": 17}, "structure": {"cell": {"a": 6.665, "c": 4.446}, "sites": [["Y", "4g", 0.1749, 0.6749, 0], ["Ir", "2b", 0, 0, 0.5], ["Ge", "4h", 0.3642, 0.8642, 0.5]], "relaxed_in": "r²SCAN", "starting_structure": "a calculated one from the Open Quantum Materials Database"}, "ground_state": {"method": "r²SCAN", "program": "dft", "energy_above_hull_meV_per_atom": 49, "magnetic_order": "none"}, "notes_on_the_results": {"notes": ["The free electrons' plasma energy is 3.19 eV (3.1 across c and 3.3 along c). The mean ε₁ first rises through zero at 0.71 eV, but with an ε₂ of 23 that is too damped to count as a plasmon. The lowest zero that is sharp, or has little loss, is the plasmon at 16.52 eV.", "Up to 8 eV, the mean ε₂ of the transitions between bands has local peaks of 29 at 0.5 eV and 20 at 2.8 eV. It is already over 1 at 0.3 eV, the lowest energy that is looked at, so no onset is given. A clear window, in which it stays under 1 just above the plasmon, is looked for only where the plasmon lies under 5 eV.", "Between 0.5 and 5 eV, a small sphere of it in water absorbs with its most prominent peak at 1.18 eV, where its cross-section for each volume is 8.0 μm² per μm³ and ε is 1.4 + 11i for the polarisation that absorbs most. By 5 eV that cross-section has risen further, to 43. The sphere's plasmon needs ε₁ near −3.5 and a small ε₂.", "From 4.54 eV to 6.76 eV, ε₁ is negative for one polarisation and positive for another, and that is the widest of several such stretches. But to count as hyperbolic it has to be larger in size than ε₂ in both, and no such range is 0.05 eV wide. Within that stretch it comes nearest at 6.24 eV, where ε is −2.3 + 9.3i across c and 2.3 + 9.2i along c.", "The remaining notes are on the crystal's structure and ground state.", "The crystal lies 49 meV per atom above another structure of this formula, one from Alexandria in space group C2/m."]}, "run_times": {"this_property": ["r²SCAN single point with independent-particle optics (10 atoms, 300 k-points, 150-point k-mesh for the optics, 156 bands, k·p interpolation between the k-points): 3.0 min on 4 vCPUs (Intel Xeon)."]}}